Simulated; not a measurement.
{"formula": "CaTiSiO5", "space_group": "C2/c", "property": "point defect", "of": {"defect": "Ti on Si's site"}, "method": {"name": "r²SCAN supercell at one k-point, searched from several starting structures in PBEsol, relaxed in VASP, given its energies by single points in our DFT code, corrected for its size, and set against HSE06's band edges", "program": "VASP 6.6.1 for the supercells' structures, with our DFT code for their energies, our DFT code for the band edges and the permittivity, and pydefect 0.10.1 for the correction", "known_error": "This sort of defect wasn't checked systematically, but donors' levels deeper than 0.1 eV were 0.4 eV from measured ones on average, and anion vacancies' 0.6 eV, and localised holes were up to 0.8 eV too deep; formation energies were 0.5 eV off for Schottky and Frenkel pairs, nearly all in halides, and a like calculation of neutral oxygen vacancies was 0.8 eV off. All those tests but the oxygen vacancies' had VASP's energies for the supercells, and not our DFT code's. The cells weren't relaxed again in our DFT code, which would usually change the energies only slightly."}, "notes": ["Charges from +4 to −2 were calculated, in a supercell of 80 atoms whose images lie 9.9 Å apart. There, at one mean-value k-point, away from Γ, VASP relaxed 22 defect structures with PBEsol, and then, with r²SCAN, the best at each charge that the defect held. A relaxation stops, often at its first step in the second functional, once it is predicted to gain under 4 meV more in the first or 8 meV in the second, and that gain is counted. One that runs out of steps may have up to 50 meV left. The size correction (after Kumagai and Oba) uses a static permittivity of 13 to 191 by axis.", "Where Ti has a partly filled d or f shell, its levels are less sure, since r²SCAN misplaces such a shell.", "The remaining notes are on the crystal's structure and ground state.", "A measured crystal that otherwise matches it is reported with a distortion to a lower symmetry, which the calculated one lacks.", "In a wide-gap oxide of Ti, V, Nb, Ta, Mo or W, the gap in r²SCAN is typically 0 to 15% below the measured edge of absorption, by our tests."], "caution": "Some of these results are doubtful; see the notes after them.", "values": {"host_band_gap_eV": 4.69, "stable_charges": null, "transition_levels": [{"charges": "+4/+1", "above_valence_band_eV": null, "below_conduction_band_eV": null}, {"charges": "+1/0", "above_valence_band_eV": null, "below_conduction_band_eV": null}], "formation_energy_with_fermi_level_at_valence_band_top_eV": {"+4": null, "+3": null, "+2": null, "+1": null, "0": 0.43}, "formation_energy_with_fermi_level_in_mid_gap_eV": 0.43, "growth_for_these_energies": {"favours_the_defect": "most", "chemical_potentials_from_elements_at_0_K_eV": {"Ti": -7.78, "Si": -7.1}, "in_equilibrium_with": ["solid CaTi₂O₅ (structure by analogy)"]}, "opposite_growth": {"chemical_potentials_from_elements_at_0_K_eV": {"Ti": -1.97, "Si": -0.83}, "in_equilibrium_with": ["solid CaSiO₃ from the Materials Project", "solid SiO₂ from the Materials Project"], "adds_to_formation_energy_eV": 0.46}, "unpaired_electrons": {"+4": null, "+1": 1, "0": 0}}, "structure": {"cell": {"a": 6.574, "b": 8.697, "c": 7.038, "beta": 113.81}, "sites": [["Ca", "4e", 0, 0.3296, 0.25], ["Ti", "4a", 0, 0, 0], ["Si", "4e", 0, 0.681, 0.25], ["O", "4e", 0, 0.0702, 0.25], ["O", "8f", 0.1013, 0.2125, 0.6169], ["O", "8f", 0.1853, 0.4352, 0.9102]], "relaxed_in": "r²SCAN", "starting_structure": "a calculated one from the Materials Project"}, "ground_state": {"method": "r²SCAN", "program": "our DFT code", "energy_above_hull_meV_per_atom": 0, "magnetic_order": "none"}, "notes_on_the_results": {"notes": ["Aligned by the mean electrostatic potential, HSE06's valence-band top lies 0.75 eV below r²SCAN's, and its conduction-band bottom 0.48 eV above r²SCAN's, whose gap is 3.46 eV with the supercell's settings. Unless it is said below, a deep level stays put while those edges move, so its depth changes by that edge's shift.", "The formation energies and levels are from single points in our DFT code with r²SCAN, at the same k-point, on the structures that VASP relaxed: the perfect cell's and the defect's at charges of +4, +3, +2, +1 and 0, and also as the trapped hole distorts it. The elements' energies are our DFT code's too, as the chemical potentials are. The structures, the spins, the orbitals that decide which states count and the relaxation that follows a capture are VASP's. So are r²SCAN's own gap and band edges above, and the energy by which the perfect crystal traps a carrier, which therefore compares only roughly with the energies here.", "At a charge of 0, it has 4 O at 1.81 to 1.83 Å, where Si had 4 O at 1.64 Å. At a charge of +4, with two unpaired electrons and 75% of the atoms' spin on three O, it has 5 O at 1.75 to 2.09 Å, where Si had 4 O at 1.64 Å, and lies 1.0 Å off the site, and one O atom has moved 1.5 Å off its site, and two O have formed a bond of 1.37 Å. At a charge of +1 the defect has the localised hole. 71% of its orbital is on one O, with 6% on another O nearby. The first O's 2 bonds to Ti, of 1.86 Å, lengthen by 0.14 Å, and its bond to Ca, of 2.24 Å, lengthens by 0.03 Å.", "The following capture's numbers are only for information, and aren't settled, since the energy of one of its two charges isn't. At a charge of +1 the defect can capture an electron from the conduction-band bottom, which frees 3.60 eV. The atoms then move, by 2.2 amu^½ Å in mass-weighted distance, and give 1.28 eV to phonons, so the emission peaks at 2.32 eV. Of that relaxation, 0.38 eV is the correction for the cell's size, mostly for the ions' polarisation beyond it. The motion and its forces are only those within the cell. By the forces that set off that motion, the phonons' mean energy is 70 meV, and so the Huang–Rhys factor is 18. That makes the band 0.71 eV wide at half its height in the cold, and 0.76 eV at 300 K. The two states' parabolas cross 1.0 eV up, which is the classical barrier to capture without light. Any error in HSE06's gap passes into these energies.", "A hole traps itself beside it by 1.05 eV, and in the perfect crystal by 0.99 eV, both by VASP, so the defect hardly binds it, and the energy and levels at a charge of +1 aren't counted.", "These numbers aren't settled, and are only for information. With the Fermi level at the valence-band top, the formation energy came out at −0.65 eV at a charge of +1. A localised carrier's energy is from an orbital of the distorted cell without it, and moves with its band edge from r²SCAN to HSE06.", "O₂ is taken as no richer than at 1000 K and 1 bar, and all else is at 0 K. With the Fermi level near enough to the valence-band top its energy may be below zero, and if so it would form until it had pushed the Fermi level back.", "Each charge's spin was chosen at a k-point that splits degenerate levels, and in PBEsol unless another came close there, so a higher one may be the true one. An electron that might trap itself beside it wasn't sought. Only the nearest neighbours are listed, so longer bonds may be left out. In such a compound of Ti, HSE06's gap may be too wide as well as too narrow, and the levels' depths err with it. The edges' error also passes into the formation energies of charged states, and of those with a shallow or localised carrier.", "At one or more charges, the potentials at the distant atoms, on which the correction for the supercell's size is aligned, disagree among themselves. So that correction is unusually uncertain there, and the values that it's likeliest to spoil aren't given.", "With two or more holes, this defect may have a lower structure than the search found, since the atoms around it can then bond or move in more ways than were tried. So the values that this is likeliest to change aren't given, and the others are for the structures that were found."]}, "run_times": {"this_property": ["Our DFT code, r²SCAN single point (16 atoms, 48 k-points): 8 s on 4 vCPUs (AMD EPYC).", "Our DFT code, HSE06 single point with band energies (16 atoms, 30 k-points, bands at 5 k-points): 61 s on 16 vCPUs (AMD EPYC).", "Our DFT code, r²SCAN single point with band energies (16 atoms, 120 k-points, bands at 4 k-points): 12 s on 4 vCPUs (AMD EPYC).", "Our DFT code, r²SCAN DFPT Γ-point phonons, permittivity and Born charges with their ground state (16 atoms, 48 k-points, further k-points of its own for the field's response): 27 s on 16 vCPUs (AMD EPYC).", "Our DFT code, r²SCAN DFPT Γ-point phonons with their ground state (16 atoms, 245 k-points): 56 s on 16 vCPUs (AMD EPYC).", "pydefect, finite-size charge corrections, 29 runs: 3 to 5 s each on 4 vCPUs, summing to 1.9 min.", "Our DFT code, r²SCAN single point, 7 runs (80 atoms, 1 k-point): from 25 s to 3.9 min (spin-polarised, charged cell) on 4 vCPUs (Intel Xeon), summing to 10 min.", "Our DFT code, r²SCAN single point with band energies (16 atoms, 120 k-points, bands at 15 k-points): 14 s on 4 vCPUs (Intel Xeon).", "Its runs, timed or not, include those on the perfect crystal, and any on an element, but not those behind its hull of competing phases."]}}